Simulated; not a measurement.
{"formula": "Sr2Bi2O2Te3", "space_group": "C2/m", "property": "vacancy", "of": {"defect": "Te vacancy", "site": ["Te", "4i", 0.3726, 0, 0.2793], "charge": 0}, "method": {"name": "r²SCAN+rVV10 supercell, relaxed in a fixed cell", "program": "dft", "known_error": "In 25 pure metals the vacancy's energy was 0.3 eV from the measured one on average and up to 1.1 eV off, and five vacancies other than O's in compounds with a gap were 0.2 to 1.1 eV too low; no alloy or metallic compound was checked, and of magnetic compounds only two oxides, whose O vacancies were 0.3 and 0.9 eV too high."}, "notes": ["It is in a supercell of 72 atoms that repeats every 12.9 Å.", "In the compound the chemical potential of Te is at most its element's, and wherever it is lower, the vacancy costs less by as much.", "Only the neutral defect was calculated, though in a crystal with a gap a charged one may cost less.", "An element's sites are numbered in the order in which the structure lists them.", "The values leave out spin–orbit coupling.", "The remaining notes are on the crystal's structure and ground state.", "Without spin–orbit coupling, the gap in r²SCAN+rVV10 of a compound of Pb, Bi or Po can be far wider than the real one, as it is in PbTe and Bi₂Te₃.", "With spin–orbit coupling a gap in r²SCAN+rVV10 is usually too narrow, so it needn't be nearer the real one than the gap without."], "values": {"formation_energy_with_its_atom_put_in_its_element_eV": 1.99, "the_same_with_no_atom_moved_eV": 2.42, "element_as": "trigonal Te (space group P3_121)", "change_of_net_moment_muB": 0.0}, "structure": {"cell": {"a": 14.221, "b": 4.276, "c": 9.644, "beta": 121.12}, "sites": [["Sr", "4i", 0.1212, 0, 0.4098], ["Bi", "4i", 0.3101, 0, 0.8599], ["O", "4i", 0.3119, 0, 0.6419], ["Te", "2a", 0, 0, 0], ["Te", "4i", 0.3726, 0, 0.2793]], "relaxed_in": "r²SCAN+rVV10", "starting_structure": "a calculated one, made by putting other elements into a structure from the Materials Project or the Crystallography Open Database and relaxing it with the learned potential PET-OMat"}, "ground_state": {"method": "r²SCAN+rVV10", "program": "dft", "energy_above_hull_meV_per_atom": 0, "magnetic_order": "none"}, "notes_on_the_results": {"notes": ["Of the sites that DFT relaxed, the cheapest is Te2.", "Relaxing moves the nearest atoms: 3 Bi by between 0.28 Å inwards and 0.03 Å outwards; 2 Sr by 0.04 Å outwards.", "The crystal's gap in r²SCAN+rVV10 is 1.05 eV, and the vacancy leaves no level deep in it, and no free electrons or holes. Its filled levels lie in the valence band or near it, so any electrons that it frees lie that low, which doesn't rule out a deep donor.", "A learned potential (PET-OMat) gave DFT its first guesses, and found no other low minimum by pushing the atoms around this vacancy. From the undistorted crystal, DFT reached the same energy. Also relaxed: Te1, 0.21 eV higher (its largest move is Bi's 0.23 Å)."]}, "run_times": {"this_property": ["The learned potential PET-OMat, relaxations of a supercell with a vacancy (71 atoms, 2 defect positions): 64 s on 16 vCPUs (AMD EPYC).", "r²SCAN+rVV10 relaxation in a fixed cell, 4 runs (4 k-points): from 21 s (71 atoms, 5 steps) to 3.1 min (71 atoms, 9 steps) on 16 vCPUs, summing to 5.1 min.", "r²SCAN+rVV10 single point, 9 runs (71 atoms): from 18 s (4 k-points) to 90 s (4 k-points, spin-polarised) on 16 vCPUs, summing to 7.4 min.", "r²SCAN+rVV10 single point, 2 runs (9 atoms): 15 s (32 k-points) and 32 s (96 k-points) on 4 vCPUs (Intel Xeon).", "Together these used 3.7 vCPU-hours.", "Its runs, timed or not, include those on the perfect crystal, but not any shared ones behind its element's energy."]}}